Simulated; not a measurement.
{"formula": "Ba2Ir2Ga5", "space_group": "P4/mmm", "property": "orbital make-up of the electronic states", "method": {"name": "r²SCAN, with Löwdin's projections of the states", "program": "our DFT code", "known_error": "In our tests on 61 crystals, our DFT code and VASP agreed within 0.05 eV on a centre and 1 point on a share nine times in ten, but another choice of orbitals often changes a share by 10 to 60% of itself, and typically moves a centre by 0.1 eV, or by 0.3 for an early metal's d and 0.7 for a metal's p."}, "notes": ["Our DFT code projects the states on free atoms' orbitals, made orthogonal by Löwdin's method, and our own script averages over energy, so counts and shares are approximate.", "A shell's centre is the mean energy of the middle 80% of its filled states, over all its element's atoms, and its marks are the means around their 10% and 90% points. Its count includes its share of the bonds, so a formally empty shell has one too.", "Energies are from the Fermi level, and states are counted down to −12 eV, or −17 for Ba 5p, Ga 4s and Ga 4p. A shell may have gaps between its marks, so its centre is a mean and needn't be a level. Weight in a distant band can pull a mark far out, and the centre too.", "Densities of states are of both spins, and are converged to about 5%, except beside narrow peaks and in dips. Those at the Fermi level are averaged over about 0.1 eV, so beside a steep edge they take in its tail.", "The rest of the states lies in shells that aren't named, such as most elements' outer s, or in no orbital, as between the atoms. Most metals' empty p shells aren't projected on, so their neighbours' counts and shares take in part of that weight.", "The empty d shell of Ba is projected on for the shares, and not for the counts.", "The d shell of Ba is wide enough to take in part of the neighbours' states, so its weight at the Fermi level can be too high.", "These states are calculated without spin–orbit coupling, which would split Ba 5p and Ir 5d."], "structure": {"cell": {"a": 4.749, "c": 10.38}, "sites": [["Ba", "1a", 0, 0, 0], ["Ba", "1b", 0, 0, 0.5], ["Ir", "2h", 0.5, 0.5, 0.2247], ["Ga", "1c", 0.5, 0.5, 0], ["Ga", "4i", 0, 0.5, 0.2555]], "relaxed_in": "r²SCAN", "starting_structure": "a calculated one from the Alexandria database"}, "values": {"filled_shells": {"Ba 5p": {"electrons_per_atom": 5.9, "centre_eV": -14.39, "lower_mark_eV": -14.6, "upper_mark_eV": -13.9}, "Ir 5d": {"electrons_per_atom": 8.0, "centre_eV": -3.51, "lower_mark_eV": -5.3, "upper_mark_eV": -2.1}, "Ga 4s": {"electrons_per_atom": 1.4, "centre_eV": -6.68, "lower_mark_eV": -8.6, "upper_mark_eV": -3.6}, "Ga 4p": {"electrons_per_atom": 2.2, "centre_eV": -2.96, "lower_mark_eV": -7.4, "upper_mark_eV": -0.7}}, "states_at_the_fermi_level_per_eV_per_atom": 0.55, "mean_states_per_eV_per_atom_in_ranges_from_the_fermi_level": {"−1.5 to 0 eV": 0.33, "−0.3 to 0 eV": 0.43, "0 to 0.3 eV": 0.61, "0 to 1.5 eV": 0.55}, "shares_at_the_fermi_level_percent": {"Ba 5d": 41, "Ga 4p": 33, "Ir 5d": 20, "Ga 4s": 2, "the rest": 3}, "states_at_the_fermi_level_per_eV_per_atom_of_its_element": {"Ba 5d": 1.02, "Ir 5d": 0.5, "Ga 4s": 0.019, "Ga 4p": 0.33}}, "ground_state": {"method": "r²SCAN", "program": "our DFT code", "energy_above_hull_meV_per_atom": 56, "magnetic_order": "none"}, "notes_on_the_results": {"notes": ["Within 1.5 eV of the Fermi level the density of states, per eV and atom and averaged over about 0.1 eV, is highest (0.73) at +1.20 eV. Within 1.5 eV of the Fermi level it is lowest (0.16) at −0.65 eV."]}, "run_times": {"this_property": ["Our DFT code, r²SCAN single point with density of states, 2 runs (9 atoms, 256 k-points, 1,372-point k-mesh for the density of states): 20 s each on 16 vCPUs (AMD EPYC).", "Of these, the runs added for the analysis of the shells (methods run: r²SCAN) used 5.3 vCPU-minutes.", "Of these, the runs added for the analysis of the Fermi level (methods run: r²SCAN) used 5.3 vCPU-minutes.", "A calculation may also rest on runs that weren't added for it."]}}